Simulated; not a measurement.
{"formula": "VCuZn", "space_group": "Cmme", "property": "electric field gradients and quadrupole couplings", "method": {"name": "r²SCAN", "program": "dft", "known_error": "In our tests on 74 crystals, 83 quadrupole couplings of various elements lay typically 10% from the measured ones, and within 25% four times in five, though small ones can be far off."}, "notes": ["The gradients are for atoms at rest. Vzz is the tensor's principal value of largest size. A coupling is the size of eQVzz/h, for the isotope's tabulated quadrupole moment Q (Stone, IAEA, INDC(NDS)-0833, 2021)."], "caution": "Some of these results are doubtful; see the notes after them.", "values": {"sites": {"V": {"Vzz_1e21_V_per_m2": 1.62, "asymmetry": 0.65, "isotope": "51V", "quadrupole_coupling_size_MHz": 2.03, "highest_NQR_line_MHz": 0.417}, "Cu": {"Vzz_1e21_V_per_m2": 1.08, "asymmetry": 0.16, "Vzz_axis": "along a", "isotope": "63Cu", "quadrupole_coupling_size_MHz": 5.76, "highest_NQR_line_MHz": 2.89}, "Zn": {"Vzz_1e21_V_per_m2": 1.42, "asymmetry": 0.69, "isotope": "67Zn", "quadrupole_coupling_size_MHz": 4.2, "highest_NQR_line_MHz": 1.17}}}, "structure": {"cell": {"a": 3.228, "b": 3.899, "c": 12.196}, "sites": [["V", "4g", 0, 0.25, 0.0837], ["Cu", "4g", 0, 0.25, 0.7494], ["Zn", "4g", 0, 0.25, 0.411]], "relaxed_in": "r²SCAN", "starting_structure": "a calculated one from the Alexandria database"}, "ground_state": {"method": "r²SCAN", "program": "dft", "energy_above_hull_meV_per_atom": 67, "magnetic_order": "none"}, "notes_on_the_results": {"notes": ["By Löwdin's projections, Cu's d orbitals hold 9.75 electrons, and dxy + dx²−y² − (dxz + dyz)/2 − dz² is −0.01, with z along the axis of Vzz. These counts move charge from anions to cations, so they compare only between sites with like neighbours, and to about 0.03 electron. A positive imbalance makes Vzz more positive, but uneven p orbitals, which aren't counted, often outweigh it.", "At V and Zn, a coarser mesh of k-points may change the gradient by up to a quarter, or by 0.04 × 10²¹ V/m² where it is small."]}, "run_times": {"this_property": ["r²SCAN single point with electric field gradients (6 atoms, 5,408 k-points): 20 s on 16 vCPUs (AMD EPYC).", "r²SCAN single point with electric field gradients (6 atoms, 2,400 k-points): 42 s on 4 vCPUs (AMD EPYC).", "r²SCAN single point (6 atoms, 1,200 k-points): 27 s on 4 vCPUs (AMD EPYC).", "Together these used 9.9 vCPU-minutes."]}}